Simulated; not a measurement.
{"formula": "Na2MnAlS4", "space_group": "I-4", "property": "effective masses", "method": {"name": "r²SCAN without spin–orbit coupling or phonons, as the bare bands' conductivity masses, averaged over each edge's carriers at 300 K", "program": "The DFT code and BoltzTraP2 26.3.1"}, "notes": ["A carrier's mass is the harmonic mean over directions.", "The distance to the next band is the least at one k-point, among the states within 0.1 eV of the edge.", "The masses are averaged over magnetic domains.", "The moments are held in their order, which a real crystal may have lost at 300 K. Another order, even of nearly the same energy, can halve or double a heavy mass.", "The remaining notes are on the crystal's structure and ground state.", "r²SCAN can choose the wrong magnetic order, or give one to a crystal that really has none."], "caution": "Some of these results are doubtful; see the notes after them.", "structure": {"cell": {"a": 6.587, "c": 7.95}, "sites": [["Na", "2a", 0, 0, 0], ["Na", "2c", 0, 0.5, 0.25], ["Mn", "2b", 0, 0, 0.5], ["Al", "2d", 0, 0.5, 0.75], ["S", "8g", 0.1824, 0.266, 0.6075]], "relaxed_in": "r²SCAN", "starting_structure": "a calculated one from the Alexandria database"}, "values": {"electron_mass_mₑ": 17, "electron_masses_by_direction_mₑ": {"in the ab plane": 21, "along c": 13}, "electron_density_of_states_mass_mₑ": 9.9, "effective_density_of_conduction_states_at_300_K_per_cm3": 7.8e+20, "distance_to_the_next_conduction_band_of_its_spin_eV": 1.3, "hole_mass_mₑ": 2.4, "hole_masses_by_direction_mₑ": {"in the ab plane": 2.6, "along c": 2.2}, "hole_density_of_states_mass_mₑ": 2.6, "effective_density_of_valence_states_at_300_K_per_cm3": 1.1e+20, "distance_to_the_next_valence_band_of_its_spin_eV": 0.07}, "ground_state": {"method": "r²SCAN", "program": "dft", "energy_above_hull_meV_per_atom": 67, "magnetic_order": "antiferromagnetic"}, "notes_on_the_results": {"notes": ["The magnetic cell is twice as large as the crystal's primitive cell. That folds the bands, so the next band can be the same one, brought from another wavevector.", "The remaining notes are on the crystal's structure and ground state.", "Without a U, the gap in r²SCAN of a compound with moments on an open d shell can be several times too narrow."], "on_the_method": {"known_error": "We have no test on magnets or on bands as narrow as its electrons', whose masses depend strongly on the functional, and whose real carriers often hop as small polarons."}}, "run_times": {"this_property": ["r²SCAN single point with band energies, 6 runs (16 atoms, 108 k-points, spin-polarised): from 17 s (bands at 1 k-point) to 98 s (bands at 289 k-points) on 16 vCPUs (Intel Xeon), summing to 5.4 min.", "BoltzTraP2, band interpolation and Boltzmann transport (16 atoms, 8 bands, 425 irreducible k-points): 5 s on 4 vCPUs (AMD EPYC).", "Together these used 87 vCPU-minutes."]}}